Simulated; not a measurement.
{"formula": "Ag2HgGeTe3S", "space_group": "Cm", "property": "large polarons", "method": {"name": "r²SCAN+rVV10, by Fröhlich's model and Feynman's solution of it, from the band masses, the Born charges and the vibrations at Γ, with the response to a field in r²SCAN", "program": "dft", "known_error": "In our tests on six simple semiconductors and halides, the electrons' coupling lay within 20% of the value that follows from measurements in five (listed by Devreese, arXiv:cond-mat/0004497) and was half of it in CuCl (whose measured phonon we took from memory), and holes, edges of d or f bands and compounds of Pb, Bi or Po weren't tested."}, "notes": ["Spin–orbit coupling is left out. Where an edge is made of the levels of Hg or Te, other than s levels, it can change that carrier's mass severalfold, and the other values change with the mass.", "Masses are in electron masses, at the polar phonons' energy from each band edge, and α is the Fröhlich coupling. The model leaves out short-range forces, which can trap a carrier whatever its α.", "Here k is in the reciprocal vectors of the cell that is given.", "The remaining notes are on the crystal's structure and ground state.", "r²SCAN+rVV10 puts Cu's and Ag's filled d levels too high, so such a compound's gap is typically 0.6 to 1.1 eV too narrow, and can close."], "caution": "Some of these results are doubtful; see the notes after them.", "structure": {"cell": {"a": 8.753, "b": 8.765, "c": 7.413, "beta": 125.43}, "sites": [["Ag", "4b", 0, 0.217, 0], ["Hg", "2a", 0.4256, 0, 0.5103], ["Ge", "2a", 0.9636, 0, 0.5453], ["Te", "2a", 0.3332, 0, 0.8138], ["Te", "4b", 0.3771, 0.2689, 0.2792], ["S", "2a", 0.8436, 0, 0.7389]], "relaxed_in": "r²SCAN+rVV10", "starting_structure": "a calculated one from the Open Quantum Materials Database"}, "values": {"electron_frohlich_coupling": null, "electron_polaron_binding_meV": null, "electron_polaron_mass_m_e": null, "hole_frohlich_coupling": null, "hole_polaron_binding_meV": null, "hole_polaron_mass_m_e": null, "mean_longitudinal_polar_phonon_meV": null}, "ground_state": {"method": "r²SCAN+rVV10", "program": "dft", "energy_above_hull_meV_per_atom": 37, "magnetic_order": "none"}, "notes_on_the_results": {"notes": ["A polar vibration is so soft that the coupling depends on small errors in the forces. The lowest polar one lies at 19 cm⁻¹, and its kinetic energy is 45% Ag, 28% Hg and 25% Te. Adding (2.5 meV)² to the square of each vibration's energy changes the coupling by more than our limit of 8%.", "ε∞ is 12.02 and ε₀ is 16.4, and 1/ε∞ − 1/ε₀, as a mean over directions, is 0.0225. The longitudinal polar modes that screen most lie between 4 and 45 meV. One mean stands for them only roughly. Of all this, only ε∞ counts as a value.", "Electrons, at Γ: the conductivity mass is 0.096, and α uses ⟨√m⟩² = 0.10. Summed over the polar modes, α is 0.25, and with a mean phonon of 14 meV the length √(ħ/2mω) is 51.8 Å. The polaron is bound by 3.5 meV, and its mass is 0.10. By direction and band, the masses run from about 0.061 to 0.22 or more, so one mass stands for them only roughly. None of these numbers for the electrons counts as a value, since they rest on that soft vibration, and since in r²SCAN+rVV10 another valley at the zone-boundary point k = (1, 0, −0.5), or a flat stretch of the band, lies within 0.05 eV of their edge, and the model leaves that out.", "Holes, at Γ: the conductivity mass is 0.21, and α uses ⟨√m⟩² = 0.32. Summed over the polar modes, α is 0.47, and with a mean phonon of 14 meV the length √(ħ/2mω) is 29.5 Å. The polaron is bound by 6.4 meV, and its mass is 0.25. With the band's anisotropy, the coupling is taken to add to the polaron's mass as α = 0.76 would in a round band. By direction and band, the masses run from about 0.072 to 2.0 or more, so one mass stands for them only roughly. Another valley at a point near k = (0.96, 0, −0.42), 0.07 eV further from the gap, is left out. None of these numbers for the holes counts as a value, since they rest on that soft vibration.", "The lowest vibration at Γ, at 19 cm⁻¹, is too near zero to tell whether the crystal would distort.", "With so narrow a calculated gap, ε∞ and a light band's mass can be far off, and the polarons' values with them."]}, "run_times": {"this_property": ["r²SCAN+rVV10 finite-difference Γ-point phonons with their ground state (8 atoms, 180 k-points): 3.0 min on 16 vCPUs (AMD EPYC).", "r²SCAN DFPT permittivity and Born charges with their ground state (8 atoms, 180 k-points, further k-points of its own for the field's response): 2.1 min on 16 vCPUs (AMD EPYC).", "r²SCAN+rVV10 single point with band energies (8 atoms, 100 k-points, bands at 105 k-points): 12 s on 16 vCPUs (AMD EPYC).", "r²SCAN+rVV10 single point with band energies, 5 runs (8 atoms, 100 k-points): from 18 s (bands at 6 k-points) to 22 s (bands at 30 k-points) on 4 vCPUs (AMD EPYC), summing to 97 s.", "Together these used 92 vCPU-minutes."]}}